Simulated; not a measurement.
{"formula": "Mg3TeSe2", "space_group": "Cc", "property": "pair of antisites", "of": {"defect": "Mg and Te on each other's sites", "ends_as": "another defect, in which an exchanged atom lies far from the site that it was given", "charge": 0}, "method": {"name": "r²SCAN+rVV10 supercell, relaxed in a fixed cell", "program": "dft", "known_error": "It wasn't checked against measurement; in our tests larger cells changed it by up to 0.52 eV, and may change it by more where the two atoms aren't neighbours or leave their sites."}, "notes": ["Two nearby atoms of unlike elements, from among Mg and Te, were exchanged in a supercell of 60 atoms that repeats every 12.2 Å, and all atoms were relaxed in the fixed cell.", "Only the neutral defect was calculated, though in a crystal with a gap a charged one may cost less.", "An element's sites are numbered in the order in which the structure lists them.", "The values leave out spin–orbit coupling.", "The remaining notes are on the crystal's structure and ground state.", "The gap in r²SCAN+rVV10 is typically 20 to 30% too narrow, by our tests.", "With spin–orbit coupling a gap in r²SCAN+rVV10 is usually too narrow, so it needn't be nearer the real one than the gap without."], "caution": "Some of these results are doubtful; see the notes after them.", "structure": {"cell": {"a": 7.461, "b": 12.939, "c": 7.452, "beta": 109.3}, "sites": [["Mg", "4a", 0, 0.0824, 0], ["Mg", "4a", 0.0262, 0.239, 0.5018], ["Mg", "4a", 0.031, 0.4057, 0.0222], ["Te", "4a", 0.3934, 0.086, 0.1308], ["Se", "4a", 0.3928, 0.2544, 0.6339], ["Se", "4a", 0.3947, 0.4175, 0.1332]], "relaxed_in": "r²SCAN+rVV10", "starting_structure": "a calculated one from the Alexandria database"}, "values": {"energy_to_exchange_two_nearby_atoms_eV": 6.43}, "ground_state": {"method": "r²SCAN+rVV10", "program": "dft", "energy_above_hull_meV_per_atom": 27, "magnetic_order": "none"}, "notes_on_the_results": {"notes": ["The cheapest pair that stays exchanged is Mg1–Te (4.96 Å), whose exchange takes 6.43 eV.", "The exchanged Te ends 1.6 Å and the exchanged Mg ends 2.0 Å from the site that it was given, so the energy is that of what the swap turns into, and not of a plain pair of antisites. The distances that shorten by 0.4 Å or more, to under 3.6 Å, are 1 Mg–Se from 4.88 to 2.54 Å, 1 Mg–Te from 4.09 to 2.79 Å, 1 Mg–Te from 4.34 to 2.86 Å, 2 Mg–Te from 4.91 to 2.97 Å, 2 Mg–Se from 4.36 to 2.80 Å, 2 Mg–Te from 4.20 to 3.22 Å and 4 more, which may include new bonds. In all, 1 Te, 2 Mg and 2 Se move by 0.7 to 2.9 Å.", "The crystal's gap in r²SCAN+rVV10 is 2.95 eV, and the swap leaves 4.0 electrons in it, about 0.3 eV above the valence band, and 2.0 electrons in it, about 1.1 eV above the valence band. Further filled levels lie up to about 0.1 eV above the valence band.", "A learned potential (PET-OMat) gave DFT its first guesses. It also pushed the atoms around this pair to look for other minima, and the lowest that it reached in that way led DFT to a higher form. Also relaxed: Mg1–Te (4.94 Å) from a pushed guess, 0.60 eV higher; Mg1–Te (4.94 Å) from its first guess, 0.64 eV higher; Mg3–Te (4.86 Å) from its first guess, 0.72 eV higher; Mg2–Te (4.91 Å) from its first guess, 0.76 eV higher; Mg1–Te (5.13 Å), 0.77 eV higher; Mg2–Te (4.94 Å), 0.84 eV higher; Mg3–Te (4.86 Å) from a pushed guess, 0.85 eV higher; Mg2–Te (4.91 Å) from a pushed guess, 0.90 eV higher; Mg1–Te (5.02 Å) from a pushed guess, 1.09 eV higher; Mg1–Te (4.96 Å) from a pushed guess, 1.14 eV higher; Mg1–Te (5.02 Å) from its first guess, 1.21 eV higher. Mg3–Te (2.78 Å), Mg2–Te (2.77 Å), Mg1–Te (2.77 Å), Mg3–Te (2.76 Å), Mg2–Te (4.99 Å), Mg2–Te (5.19 Å) and Mg3–Te (4.97 Å) don't count, since on relaxing one of the two atoms goes back to its own site. But the exchange of Mg3–Te (2.78 Å) then leaves another defect, with an atom of Te 2.9 Å from the nearest Te site. That takes only about 5.4 eV, on the relaxation's k-points and with no further check, so the crystal may disorder more easily than its swap suggests. A further pair was relaxed only with that potential, which can't rule out Mg2–Te (5.02 Å)."]}, "run_times": {"this_property": ["The learned potential PET-OMat, relaxations of a supercell with an antisite pair, 2 runs (60 atoms): 33 s (4 defect positions) and 83 s (11 defect positions) on 16 vCPUs (Intel Xeon).", "r²SCAN+rVV10 relaxation in a fixed cell, 20 runs (60 atoms, 6 k-points): from 51 s (7 steps) to 6.1 min (26 steps) on 16 vCPUs, summing to 53 min.", "r²SCAN+rVV10 single point, 39 runs (60 atoms): from 35 s to 2.5 min (both of those: 6 k-points, spin-polarised) on 16 vCPUs, summing to 50 min.", "r²SCAN+rVV10 single point, 2 runs (12 atoms): 8 s (30 k-points) and 23 s (60 k-points) on 4 vCPUs.", "Together these used 28 vCPU-hours.", "Its runs, timed or not, include those on the perfect crystal."]}}